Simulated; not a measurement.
{"formula": "GeS2", "space_group": "I-42d", "property": "surface energy and band edges", "of": {"face": "(1 1 0)", "termination": "half a plane of Ge, with S at 0.09 Å beneath it as cut"}, "method": {"name": "r²SCAN on a slab, with HSE06 for the band edges that are marked so", "program": "dft", "known_error": "In our tests on ten faces, ionisation energies were on average 0.4 eV off in HSE06 and 0.8 in r²SCAN, and up to 1.1 and 1.7 too low (MgO), and seven faces' affinities 0.3 and 0.4 eV off on average, and up to 0.9 and 1.2; the surface energy is untested."}, "notes": ["The band edges are the crystal's own, and leave out the face's states in the gap.", "The cut leaves half of one plane on each side, and a face that ends in a whole plane can have very different values.", "The cut breaks 5.5 Ge–S (2.23 Å) bonds per nm², for the two new faces together.", "The slab is bare and stoichiometric. A learned potential (PET-OMat) chose its cut and starting positions, from which r²SCAN relaxed it, with its middle held. A reconstruction may have been missed.", "The remaining notes are on the crystal's structure and ground state.", "The measured crystal that matches it was made under high pressure, and may be only metastable at normal pressure.", "A real form can lie above another if it is made at high pressure or temperature. DFT can also misrank two forms, as r²SCAN puts rutile above anatase, and hcp Co above bcc.", "The gap in r²SCAN is typically 20 to 30% too narrow, by our tests."], "caution": "Some of these results are doubtful; see the notes after them.", "structure": {"cell": {"a": 5.676, "c": 9.021}, "sites": [["Ge", "4a", 0, 0, 0], ["S", "8d", 0.2282, 0.25, 0.125]], "relaxed_in": "r²SCAN", "starting_structure": "a measured one from the Crystallography Open Database", "slab": {"atoms": 72, "thickness_A": 24.1, "surface_cell": {"a": 8.03, "b": 9.02, "gamma": 90.0}}}, "values": {"surface_energy_J_per_m2": 0.49, "ionisation_energy_eV": 6.68, "electron_affinity_eV": 3.72, "ionisation_energy_hse06_eV": 7.1, "electron_affinity_hse06_eV": 3.4, "gap_at_face_eV": 1.99, "filled_surface_states_above_valence_top_eV": 0.47, "empty_surface_states_below_conduction_bottom_eV": 0.5, "tensile_surface_stress_averaged_over_directions_N_per_m": 0.8, "outer_atoms_move_out_from_slab_middle_A": {"Ge": -1.25}}, "ground_state": {"method": "r²SCAN", "program": "dft", "energy_above_hull_meV_per_atom": 7, "magnetic_order": "none"}, "notes_on_the_results": {"notes": ["Relaxing forms new S–S bonds of 2.06 Å.", "It moves S atoms by up to 1.7 Å, so the values are of a face that has rearranged, and may no longer end as it was cut.", "The remaining notes are on the crystal's structure and ground state.", "Its volume ends 6% larger than in the measured structure from which it began, which is beyond the usual error.", "The crystal lies 7 meV per atom above another structure of this formula, a measured one (COD 2106673) in space group P2_1/c, whose strongest bonds, judged by their lengths, form layers."]}, "run_times": {"this_property": ["The learned potential PET-OMat, first guess at the structure, which DFT may not use (6 atoms): 6 s on 4 vCPUs (AMD EPYC).", "The learned potential PET-OMat, screening and relaxations of candidate slabs, 4 runs (at most 128 atoms): from 48 s (1 face) to 4.4 min (14 faces) on 16 vCPUs (Intel Xeon), summing to 7.4 min.", "r²SCAN single point, 10 runs (cell with vacuum): from 19 s (36 atoms, 8 k-points) to 2.4 min (42 atoms, 63 k-points) on 16 vCPUs, summing to 11 min.", "r²SCAN single point, 6 runs: from 7 s (6 atoms, 108 k-points) to 42 s (6 atoms, 1,386 k-points) on 4 vCPUs, summing to 2.1 min.", "r²SCAN relaxation in a fixed cell, 6 runs (cell with vacuum): from 1.9 min (72 atoms, 4 k-points, 4 steps) to 5.5 min (48 atoms, 4 k-points, 8 steps) on 16 vCPUs, summing to 20 min.", "r²SCAN single point with band energies, 3 runs (cell with vacuum): from 4.0 min (60 atoms, 8 k-points, bands at 18 k-points) to 8.1 min (72 atoms, 9 k-points, bands at 20 k-points) on 16 vCPUs (AMD EPYC), summing to 17 min.", "r²SCAN single point with band energies (6 atoms, 75 k-points, bands at 1 k-point): 4 s on 4 vCPUs (Intel Xeon).", "HSE06 single point with band energies (6 atoms, 75 k-points, bands at 7 k-points): 26 s on 16 vCPUs (AMD EPYC).", "HSE06 single point, 3 runs (cell with vacuum): from 11 min (36 atoms, 6 k-points) to 21 min (48 atoms, 4 k-points) on 16 vCPUs, summing to 48 min.", "Together these used 28 vCPU-hours.", "These runs were for 4 cuts of its faces together."]}}